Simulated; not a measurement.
{"formula": "Sr2Rh2O7", "space_group": "Fd-3m", "property": "relaxed structure and formation energy", "method": {"name": "r²SCAN", "program": "dft", "known_error": "On oxides and halides in our tests, it missed measured formation enthalpies by 0.07 eV per atom and volumes by 1% on average. Its competing phases and elements may have used any of our builds. Put on one zero, their energies agreed within 0.13 meV per atom in nine of ten, but about one magnetic run in fifty ended in another state."}, "notes": ["A learned potential took the relaxation's first steps, and DFT finished it. No distortion of lower symmetry was looked for, except any that an order of spins or orbitals brings, so the crystal may be unstable against one.", "The hull is built from a list of measured and predicted phases of these elements, in the same method. Most of those were relaxed by a learned potential and then loosely by DFT, which in a few left the potential's cell as it was.", "In our tests the cohesive energies of 22 transition metals missed by 0.4 eV per atom on average, and a compound carries its elements' errors in proportion.", "The states at the Fermi level are averaged over about 0.1 eV.", "A label such as O1 counts that element's sites, in the structure's order.", "The formation energy is relative to fcc Sr (ferromagnetic in r²SCAN, unlike the real metal; the moments lower that metal by about 8 meV per Sr atom), fcc Rh and O₂ molecules.", "Our list of phases has no other structure of this formula, so none was compared.", "Without a U, r²SCAN can turn an insulating oxide or halide with moments into a metal.", "The calculation leaves out spin–orbit coupling, which is strong on Rh, and can change or remove the moments, and with them the order and any gap.", "r²SCAN can give a metal moments that are too large, or that the real one lacks, and can choose the wrong order."], "caution": "Some of these results are doubtful; see the notes after them.", "structure": {"origin_choice": 2, "cell": {"a": 10.438}, "sites": [["Sr", "16c", 0, 0, 0], ["Rh", "16d", 0.5, 0.5, 0.5], ["O", "8a", 0.125, 0.125, 0.125], ["O", "48f", 0.432, 0.125, 0.125]], "relaxed_in": "r²SCAN", "before_relaxation": {"source": "a calculated one from the Alexandria database", "space_group": "Fd-3m", "origin_choice": 2, "cell": {"a": 10.546}, "sites": [["Sr", "16c", 0, 0, 0], ["Rh", "16d", 0.5, 0.5, 0.5], ["O", "8a", 0.125, 0.125, 0.125], ["O", "48f", 0.4304, 0.125, 0.125]]}}, "values": {"formation_energy_eV_per_atom": -1.608, "energy_above_hull_meV_per_atom": 79, "cohesive_energy_eV_per_atom": 4.73, "band_gap_eV": 0.0, "states_at_fermi_level_per_eV_per_atom": 0.54, "unenhanced_sommerfeld_coefficient_mJ_per_K2_per_mol_of_atoms": 1.27, "density_g_per_cm3": 5.76, "volume_Å3_per_atom": 12.92, "magnetic_order": "ferromagnetic", "kind_of_order_is_decided_in_this_method": true, "net_moment_μB_per_formula_unit": 4.0, "dimensions_of_bonding": 3, "is_polar": false, "nearest_neighbours_Å": {"Rh–O": 1.98, "Sr–O": 2.26}, "neighbours": {"Sr": "8 O (2 at 2.26 and 6 at 2.65 Å, the nearest two 180° apart)", "Rh": "6 O at 1.98 Å [RhO₆ octahedron]", "O1": "4 Sr at 2.26 Å", "O2": "2 Rh at 1.98 Å (138° apart) and 2 Sr at 2.65 Å"}, "shortest_distances_of_other_pairs_Å": {"Sr–Sr": 3.69, "Sr–Rh": 3.69, "Rh–Rh": 3.69}, "lowest_mixture_of_other_formulas": [{"formula": "SrRhO3", "space_group": "Cmcm", "share_of_atoms": 0.909, "formation_energy_eV_per_atom": -1.853, "structure_is_by_analogy": true}, {"formula": "O2", "space_group": "C2/m", "share_of_atoms": 0.091, "formation_energy_eV_per_atom": -0.028, "structure_is_from": "the Materials Project"}], "energy_above_that_mixture_meV_per_atom": 79}, "notes_on_the_results": {"notes": ["Through its 8 O, Sr shares edges with 6 Sr and 6 Rh. Through its 6 O, Rh shares edges with 6 Sr, and corners with 6 Rh (Rh–O–Rh 138°).", "The Rh ions lie on a symmetry axis and, by a rough count from the net moment, may have their d level partly filled. Uniform strains that split it led to no clearly lower state, but no run started from a Jahn–Teller distortion that alternates from ion to ion. So r²SCAN could have missed a gap that needs such a distortion, or an order of the orbitals or charges."]}, "run_times": {"relaxation_and_ground_state": ["The learned potential PET-MAD, first guess at the structure, which DFT may not use (22 atoms): 14 s on 4 vCPUs (AMD EPYC).", "r²SCAN single point, 11 runs (22 atoms): from 8 s (3×3×3 k-mesh, spin-polarised) to 50 s (4×4×4 k-mesh, spin-polarised, light settings) on 4 vCPUs (Intel Xeon), summing to 4.2 min.", "r²SCAN single point, 9 runs (spin-polarised): from 18 s (22 atoms, 4×4×4 k-mesh, light settings) to 3.1 min (44 atoms, 256 k-points) on 16 vCPUs (Intel Xeon), summing to 7.0 min.", "r²SCAN relaxation, 3 runs (spin-polarised): from 13 s (22 atoms, 5×5×5 k-mesh, 5 steps) to 86 s (44 atoms, 64 k-points, 6 steps) on 16 vCPUs, summing to 2.2 min.", "r²SCAN single point with band energies, 2 runs (22 atoms, 8×8×8 k-mesh, spin-polarised): 26 s (bands at 11 k-points) and 28 s (bands at 47 k-points) on 16 vCPUs (Intel Xeon).", "Together these used 3.0 vCPU-hours."]}}